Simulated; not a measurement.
{"formula": "CaU3P4", "space_group": "Cmmm", "property": "plasma frequency and Fermi velocity", "method": {"name": "r²SCAN", "program": "The DFT code and BoltzTraP2 26.3.1", "known_error": "In our tests on 28 metals, its plasma frequencies missed the measured ones by 13% in the median and were mostly too high, most of all in the magnets Fe and FeSn, at 1.7 and 2.6 times the measured."}, "notes": ["BoltzTraP2 interpolated the bands from 192 irreducible k-points. The sums over the Fermi surface are at 300 K, without spin–orbit coupling. The plasma frequency is Drude's, unscreened. All electrons are taken to have one mean free path λ, which isn't calculated. Correlations that make electrons heavier are left out.", "In reality an actinide's 5f bands are much changed by spin–orbit coupling and by correlation, which are left out, so these figures are only a rough guide wherever those bands reach the Fermi level.", "These are the figures of the magnetic order that is given, and can change much with that order.", "The remaining notes are on the crystal's structure and ground state.", "A partly filled 5f shell has several states in r²SCAN, and a calculation can end in one that is up to 0.1 eV per atom above the lowest, with another gap and another ranking of the magnetic orders. In our tests, r²SCAN's volumes for metals with moments on uranium ran from 4% too small to 7% too large.", "DFT can miss strong correlation in the 5f bands of uranium, so the real states at the Fermi level may be quite different.", "r²SCAN can give a metal moments that are too large, or that the real one lacks, and can choose the wrong order."], "caution": "The crystal's structure or ground state is in some doubt; see the notes after the results.", "structure": {"cell": {"a": 8.218, "b": 11.495, "c": 3.988}, "sites": [["Ca", "2a", 0, 0, 0], ["U", "2b", 0.5, 0, 0], ["U", "4f", 0.25, 0.25, 0.5], ["P", "4h", 0.2601, 0, 0.5], ["P", "4i", 0, 0.2523, 0]], "relaxed_in": "r²SCAN", "starting_structure": "a calculated one from the Alexandria database"}, "values": {"plasma_frequency_eV": 2.21, "rms_fermi_velocity_1e5_m_per_s": 2.4, "resistivity_times_mean_free_path_1e-16_ohm_m2": 30.3, "lowest_plasma_frequency_eV": 2.07, "highest_plasma_frequency_eV": 2.38, "resistivity_times_mean_free_path_along_best_axis_1e-16_ohm_m2": 27.0, "resistivity_times_mean_free_path_along_worst_axis_1e-16_ohm_m2": 36.6, "spin_polarisation_of_current_percent": -19}, "ground_state": {"method": "r²SCAN", "program": "dft", "energy_above_hull_meV_per_atom": 2, "magnetic_order": "ferromagnetic"}, "notes_on_the_results": {"notes": ["The plasma frequency is 2.38 eV along c, 2.18 along b and 2.07 along a, with a root mean square of 2.21.", "The resistivity times λ is 27.0 × 10⁻¹⁶ Ω m² along c, 28.9 along b and 36.6 along a, with a harmonic mean of 30.3.", "The mean plasma frequency is 1.41 eV for the majority spin and 1.71 eV for the minority spin, which add in squares. In these sums the two spins have 0.68 and 0.09 states per eV and atom, with root-mean-square velocities of 1.62 and 5.40 × 10⁵ m/s. With one relaxation time, the current's spin polarisation is 19%, in favour of the minority spin.", "The remaining notes are on the crystal's structure and ground state.", "The ground state's moments on uranium are the spins alone, without the orbital moments that spin–orbit coupling brings. The real moments on uranium, and their order, may be quite different, and in many such metals they vanish."]}, "run_times": {"this_property": ["r²SCAN single point with band energies, 3 runs (8 atoms, 432 k-points, spin-polarised): from 60 s (bands at 74 k-points) to 84 s (bands at 192 k-points) on 16 vCPUs (Intel Xeon), summing to 3.5 min.", "BoltzTraP2, band interpolation and Boltzmann transport, 2 runs (8 atoms, 12 bands): 6 s (74 irreducible k-points) and 7 s (192 irreducible k-points) on 4 vCPUs (AMD EPYC).", "Together these used 57 vCPU-minutes."]}}